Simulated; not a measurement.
{"formula": "Ni3TeO6", "space_group": "R3", "property": "relaxed structure and ground state", "method": {"name": "vdW-DF3-opt2", "program": "VASP 6.6.1", "in_general": "The crystal is relaxed with density functional theory in VASP, a plane-wave PAW code, using vdW-DF3-opt2, a nonlocal van der Waals functional, with spin. DFT starts from a learned potential's guess (PET-MAD or PET-OMat) where that lies near the starting structure, and from the starting structure too where the guess goes far. A few collinear magnetic orders are tried wherever a moment survives, and the relaxation keeps the starting symmetry unless such an order lowers it. All this is at 0 K, for perfectly ordered crystals, without zero-point energy, spin–orbit coupling or a Hubbard U. VASP gives the energies, forces and stresses, and our own optimiser moves the atoms and the cell, with the stress corrected for the finite cutoff.", "caveats": ["This functional's exchange is a GGA's, which makes a magnetic insulator's gap far too narrow, or closes it. In our test rev-vdW-DF2 gave NiCl₂ 1.0 eV, where HSE06 gave 4.2."]}, "notes": ["This functional's exchange is a GGA's, which makes a magnetic insulator's gap far too narrow, or closes it. In our test rev-vdW-DF2 gave NiCl₂ 1.0 eV, where HSE06 gave 4.2."], "values": {"volume_Å3_per_atom": 10.41, "density_g_per_cm3": 6.38, "formation_energy_eV_per_atom": -0.944, "band_gap_eV": 0.21, "least_direct_gap_eV": 0.34, "magnetic_order": "ferrimagnetic", "net_spin_moment_μB_per_formula_unit": 2.0, "largest_atomic_spin_moment_μB": 1.46}, "structure": {"cell": {"a": 5.111, "c": 13.803}, "sites": [["Ni", "3a", 0, 0, 0], ["Ni", "3a", 0, 0, 0.2022], ["Ni", "3a", 0, 0, 0.4959], ["Te", "3a", 0, 0, 0.6958], ["O", "9b", 0.0284, 0.6721, 0.763], ["O", "9b", 0.0302, 0.3671, 0.2658]], "relaxed_in": "vdW-DF3-opt2", "starting_structure": "a measured one from the Crystallography Open Database", "before_relaxation": {"space_group": "R3", "cell": {"a": 5.109, "c": 13.767}, "sites": [["Ni", "3a", 0, 0, 0], ["Ni", "3a", 0, 0, 0.2017], ["Ni", "3a", 0, 0, 0.4939], ["Te", "3a", 0, 0, 0.6958], ["O", "9b", 0.032, 0.6917, 0.7659], ["O", "9b", 0.04, 0.3702, 0.2718]]}}, "measured": ["Measured at 292 K: a = 5.109 Å and c = 13.767 Å (Becker and Berger, Acta Crystallographica E, 2006; COD 2211031). The relaxed volume is 0.3% larger. In the measured cell, the relaxed fractional coordinates put every atom within 0.10 Å of its measured place. One Te atom's 6 nearest O in the measured crystal lie at a mean of 1.94 Å, and in the relaxed one the same atoms lie at a mean of 2.01 Å. Either the calculation or the measurement may be at fault, since published coordinates are often much less sure than the cell."], "notes_on_the_results": {"notes": ["Relaxed Ni₃TeO₆: space group R3, 10 atoms in the primitive cell, 10.41 Å³ per atom, 6.38 g/cm³", "Neighbours: Ni1 has 6 O (3 at 2.01 and 3 at 2.06 Å) [NiO₆ octahedron, angles 83 to 100°]. Ni2 has 6 O (3 at 2.01 and 3 at 2.15 Å) [NiO₆ octahedron, angles 79 to 102°]. Ni3 has 6 O (3 at 2.01 and 3 at 2.10 Å) [NiO₆ octahedron, angles 79 to 101°]. Te has 6 O (3 at 1.98 and 3 at 2.04 Å) [TeO₆ octahedron, angles 82 to 100°]. O1 has 1 Te at 1.98 Å and 3 Ni (1 at 2.01, 1 at 2.06 and 1 at 2.15 Å). O2 has 3 Ni (2 at 2.01 and 1 at 2.10 Å) and 1 Te at 2.04 Å. The shortest Ni–Ni distance is 2.79 Å.", "Formation energy: −0.944 eV per atom, from ferromagnetic fcc Ni (space group Fm-3m), trigonal Te (space group P3_121) and O₂ molecules.", "Magnetism: ferrimagnetic, with a net moment of 2.00 μB per formula unit (μ₀M = 0.224 T). Spins are opposed in all of the Ni1–Ni2 pairs at 2.79 Å and in none of the Ni2–Ni3 pairs at 3.00 Å. The moments within atomic spheres, whose radii are about 0.4 of each atom's shortest bond and so grow with it, are Ni1 −1.31, Ni2 1.46, Ni3 1.40, O1 0.03, O2 0.09 μB.", "This is the lowest state found from 17 collinear starts. On the structure relaxed from parallel spins, rougher runs with fewer k-points give the states these energies in meV per Ni, by the share of pairs that are opposed: this order (all of Ni1–Ni2 at 2.82 Å, none of Ni2–Ni3 at 3.02 Å, all of Ni1–Ni2 at 3.45 Å and all of Ni1–Ni3 at 3.78 Å), −52; none of Ni1–Ni2 at 2.82 Å, none of Ni2–Ni3 at 3.02 Å, all of Ni1–Ni2 at 3.45 Å and all of Ni1–Ni3 at 3.78 Å, −46; none of Ni1–Ni2 at 2.82 Å, all of Ni2–Ni3 at 3.02 Å, none of Ni1–Ni2 at 3.45 Å and all of Ni1–Ni3 at 3.78 Å, −36; parallel, 0. With each relaxed and with the full k-points, this state lies 66 meV per Ni below parallel spins. The list leaves out further states, from −36 up.", "Band gap (vdW-DF3-opt2): 0.21 eV, from the top of the valence bands at a point near k = (0, 0, 1.15) in the minority spin to the bottom of the conduction bands at Γ in the other. The least direct gap within one spin is 0.34 eV, at a point near k = (0, 0, 0.02). Here k is in the reciprocal axes of the conventional cell."]}, "run_times": {"this_calculation": ["VASP, vdW-DF3-opt2 single point, 10 runs (10 atoms): from 47 s (98 k-points, light settings) to 2.5 min (6×6×6 k-mesh, spin-polarised) on 16 vCPUs (AMD EPYC), summing to 13 min.", "VASP, vdW-DF3-opt2 single point, 12 runs (20 atoms, spin-polarised, light settings): from 95 s (54 k-points) to 4.2 min (64 k-points) on 32 vCPUs, summing to 31 min.", "The learned potential PET-OMat, finite-difference Hessian to precondition DFT's relaxation, 3 runs: from 7 s (10 atoms) to 8 s (20 atoms) on 4 vCPUs (AMD EPYC), summing to 23 s.", "VASP, vdW-DF3-opt2 relaxation, 2 runs (10 atoms, 98 k-points, spin-polarised, 5 steps): 4.9 to 6.0 min each on 16 vCPUs.", "VASP, vdW-DF3-opt2 relaxation (20 atoms, 49 k-points, spin-polarised, 5 steps): 8.4 min on 32 vCPUs (AMD EPYC).", "VASP, vdW-DF3-opt2 single point with band energies (10 atoms, 6×6×6 k-mesh, bands at 265 k-points, spin-polarised): 5.9 min on 16 vCPUs (AMD EPYC).", "Together these used 29 vCPU-hours."]}}